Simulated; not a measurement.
{"title": "A matched pair for the selective deposition of HfO₂: HfCl₄, with ethanedithiol as the inhibitor, on W(110) and on Si₃N₄", "precursor": "HfCl₄ [hafnium tetrachloride]", "inhibitor": "ethanedithiol [1,2-ethanedithiol]", "series": ["Selective deposition: HfCl₄ [hafnium tetrachloride], after each inhibitor, on two surfaces. The first is bare W(110), and the second is amorphous Si₃N₄ with 4.3 NH₂ and 4.3 NH per nm²"], "method": "Plane-wave PAW DFT, on periodic slabs. Learned potentials quenched any glass and proposed the poses and paths, and r²SCAN+rVV10 refined the lowest, so it gives the structures, bond lengths and charges. The other functionals' energies are single points on those structures, with hybrids only where the slab has a gap. A lower pose or path may exist, and only a few sorts of first reaction were searched. On a layer those were up to three sorts at what is left of the surface, and one attack on the inhibitor.", "known_errors": "Such calculations failed our test of whether they predict a measured selectivity. A kinetic rule, which we fixed beforehand, turned their energies into a call of growth on one surface, on the other, or with no selectivity. It was right for 22 of 50 published cases (44%), where always saying “no selectivity” is right for 25. Of the 25 selective cases it got 6 and had 3 backwards, and it called 9 of the other 25 selective. Where all the functionals agreed it was right for 19 of 38. On 24 further cases it got 11, as does that same guess. This tests the slabs, the energies and that rule together, and says nothing of any one energy's accuracy. The simpler comparisons of rates that are given here weren't tested themselves, and neither they nor the methods' agreement should be read as a forecast of whether or where a film grows. Each surface is one small, ideal patch, which is taken to stay as it is. A rate is that of the most reactive site that was found, however scarce, so a face with few such sites can seem as reactive as one with many. Steps, grain boundaries, dirt, later reactions, the precursor's decomposition in the gas and the growth of nuclei are left out, so a ratio of first steps' rates isn't a film's selectivity. This method's transition states missed our check against measurements: r²SCAN+rVV10 put 18 of 19, mostly of small molecules on silicon and metals, lower against the gas than experiments do, and was off by 0.38 eV on average (76% of their mean size, or 3.7 decades in a rate at 250 °C), and rev-vdW-DF2 by 0.30 eV (59%). A second check judged r²SCAN+rVV10's mean errors by pass marks that we fixed beforehand. Its measurements are mostly of small molecules, and its desorptions mostly of weakly bound ones, near 200 K. The 55 free-energy barriers to desorption from metals were 22% off, mostly too high, which passes, but is no better than guessing one value for all (rev-vdW-DF2 was 30% off, mostly too low, and misses). Without Au and Ag r²SCAN+rVV10's error is 32%, which would miss. The 31 on bare oxides and graphite were 18% off, which passes (rev-vdW-DF2 was 29% off, and misses). The 20 prefactors of desorption were 1.5 decades off, mostly too high, which only just passes, but is no better than guessing one value for all. The 16 free-energy barriers to a first reaction on metals were 26% off, mostly too low, which misses (rev-vdW-DF2 was 26% off, mostly too low, and misses). The 14 free-energy barriers to a layer's decomposition on metals were 51% off, mostly too high, which misses, and is no better than guessing one value for all (rev-vdW-DF2 was 50% off, and misses). The worst was four times too high, in a perfect layer that left its fragments no free site, and 3 more layers gave no value. The 10 chances that a precursor reacts at a collision were 4.2 decades off, too high in 8, which misses, and is no better than guessing one value for all (rev-vdW-DF2 was 4.0 decades off, too high in 8, and misses). About half of those references are our estimates from the dose that saturates a face, whereas the calculation is for its best site. The 12 chances that H₂ or CH₄ reacts at a collision with a metal were 1.6 decades off, too high in 12, which passes (rev-vdW-DF2 was 1.0 decades off, too high in 10, and passes). The 43 full layers' densities were 27% off, which misses. On metals the outcome was right for 42 of 43 molecules that react on heating, and 18 of 27 that leave whole, which misses. Another 5 of its slowest cases hadn't ended. No rate was checked for a precursor of Mo, Ru or Hf, on a native oxide, or for any precursor on a layer. The Si₃N₄ slab isn't in its lowest form. The values here count from the slab as it was prepared, unless they say otherwise.", "definitions": "Energies are electronic ones, in eV, with no zero-point term. A binding energy, a top and a reaction energy count from the surface and the molecule apart, and are negative where they lie lower. A reaction's top is its highest saddle, or what stands in for one, and its products may lie higher still. Its barrier is that top above the whole molecule's bound state, as it's given. No barrier was searched between that state and the gas or a path's start, so the desorption barrier is taken as the binding's size. A reaction's values are those of the site where its path was followed, and its product may lie lower at another. A table of the fastest reaction's rates takes each method's own fastest at each temperature. But on a layer each reaction's way in from the gas was followed too, and gives the top where it's the harder step. A layer's loss counts from the intact layer, with any co-reactant apart. It's that of one of the better-held molecules, so a weaker one may go sooner, and the last ones later. A method that has no value for it is given r²SCAN+rVV10's in the fates. Those and the uptakes are a freshly dosed layer's, before any co-reactant. A star marks what is bound to the surface, and ·H a molecule or ligand that has taken up a hydrogen.", "rates": {"about": "Rates are by transition-state theory, from each named method's energies on r²SCAN+rVV10's structures, with a value for each temperature. The spread is the range of the methods' logarithms. rev-vdW-DF2 and optB88-vdW are close kin, so their agreement shows little. Gases are ideal, with their translation, rigid rotation, symmetry number and spin. Calculated vibrations are r²SCAN+rVV10's harmonic ones, of the whole molecule and of the surface's light atoms that it engages. A small imaginary one counts as real, and any under 50 cm⁻¹ is raised to that. Vibrations from the clean face are r²SCAN+rVV10's harmonic ones for the same sort of state without the inhibitor, so they leave out any entropy that crowding takes. Estimated vibrations come from a rule of ours, which turns a gas's rigid motions into soft vibrations and is fitted to calculated ones, so their prefactors are only typical ones. On 919 calculated states, most of them outside that fit, it misses the free energy's thermal part by 12% on average (about 13-fold in a rate at 280 °C), and by far more with bulky ligands, so it's shifted to match a like calculated state where there is one. Every site is taken to cover 0.2 nm², to match the calculated one, to ignore its neighbours and to trap each molecule that strikes it while it's empty. Desorption follows from that by detailed balance. “At once” marks a constant over kT/h, about 10¹³ s⁻¹, where this theory fails and no spread is given. A reaction's rate is how fast an unreacted site is converted for good, if that were its only reaction. A product can fall back until its by-product leaves, or until a further step uses it up, which is assumed to take a second. Only the time that a site spends unreacted is counted, so a rate can exceed that step's. A reaction with no barrier, whose product lies below the bound molecule, is taken straight from the gas, with no wait as that molecule, so its rate is an upper limit. A layer's group that leaves as a molecule counts as lost only once it's in the gas. An H atom that splits off an arriving molecule on a metal is assumed not to return. The rate includes the wait for a molecule, so it can't exceed the collisions, and methods that all reach that limit may still differ on the barrier. Tunnelling, other conformers and a weakly bound molecule's free gliding are left out, so the spread isn't the whole error. These are single steps on an ideal face, and not rates of growth.", "celsius": [150, 250, 350], "pressures_Pa": {"precursor": 10, "inhibitor": 100}}, "surfaces": {"W(110)": {"is": "bare W(110)", "work_function_eV": {"r²SCAN+rVV10": 4.99}}, "Si₃N₄": {"is": "amorphous Si₃N₄ with 4.3 NH₂ and 4.3 NH per nm²", "note": "This is one patch of 1.2 nm² of one glass, whose sites differ from each other and from other patches'. Its top has tetrahedra that share an edge, which may be unusually reactive.", "slab's_band_edges_from_the_vacuum_eV": {"r²SCAN+rVV10": {"highest_filled": -4.53, "lowest_empty": -0.76}, "HSE06-D3(BJ)": {"highest_filled": -5.15, "lowest_empty": -0.75}}}}, "precursor_on_the_clean_surfaces": {"W(110)": {"whole_molecule": {"held_by": "4 bonds between its Hf and the face's W and 3 bonds between its Cl and the face's W", "shortest_distances_Å": {"its Hf to the face's W": 2.76, "its Cl to the face's W": 2.51}, "its_most_stretched_bond": "Hf–Cl, by 10%", "bader_charge_of_the_bound_molecule_e": -0.65, "binding_energy_eV": {"r²SCAN+rVV10": -3.09, "rev-vdW-DF2": -2.74, "optB88-vdW": -2.7, "spread": "0.39 eV (13%)"}, "vibrations": "calculated", "desorption": {"log10_prefactor_per_second_at_250_C": 17.4, "log10_rate_constant_per_second": {"r²SCAN+rVV10": [-18.1, -11.3, -6.7], "rev-vdW-DF2": [-14.0, -8.0, -3.9], "optB88-vdW": [-13.5, -7.6, -3.6], "spread": [4.6, 3.7, 3.1]}}}, "fastest_reaction_by_r²SCAN+rVV10_at_250_C": {"equation": "HfCl₄ → HfCl₃* + Cl*", "doubts": ["Some of these results are doubtful; see the notes after them."], "sort": "scission of its Hf–Cl bond", "lengths_at_its_top_Å": {"Hf–Cl, parting": 3.27}, "bader_charge_of_the_gas's_atoms_at_its_end_e": -1.16, "vibrations": "calculated", "log10_prefactor_per_second_at_250_C": 12.2, "notes_on_the_results": {"doubts": ["By r²SCAN+rVV10 at 250 °C its product mostly falls back, so its rate rests on the assumed further step, and would be higher if that is quicker, as when its parts move apart on the metal or one of them desorbs."]}}}, "Si₃N₄": {"cell": "1.16 nm², 105 atoms before the gas, 1×1 k-points and 510 eV", "whole_molecule": {"held_by": "2 bonds between its Hf and the face's N and 1 hydrogen bond between its Cl and the face's H", "shortest_distances_Å": {"its Hf to the face's N": 2.32, "its Cl to the face's H": 2.37}, "its_most_stretched_bond": "Hf–Cl, by 7%", "bader_charge_of_the_bound_molecule_e": -0.2, "binding_energy_eV": {"r²SCAN+rVV10": -2.08, "rev-vdW-DF2": -1.84, "optB88-vdW": -2.03, "HSE06-D3(BJ)": -2.35, "ωB97M-V": -2.29, "spread": "0.51 eV (25%)"}, "vibrations": "calculated", "desorption": {"log10_prefactor_per_second_at_250_C": 17.7, "log10_rate_constant_per_second": {"r²SCAN+rVV10": [-5.6, -1.1, 1.9], "rev-vdW-DF2": [-2.8, 1.1, 3.8], "optB88-vdW": [-5.0, -0.7, 2.3], "HSE06-D3(BJ)": [-8.9, -3.8, -0.3], "ωB97M-V": [-8.2, -3.2, 0.1], "spread": [6.1, 4.9, 4.1]}}}, "fastest_reaction_by_r²SCAN+rVV10_at_250_C": {"equation": "N–H* + HfCl₄ → N–HfCl₃* + HCl", "sort": "exchange of its Cl with the face's N–H", "lengths_at_its_top_Å": {"N–H, parting": 1.52, "Hf–Cl, parting": 4.18, "Hf–N, forming": 2.13}, "reaction_energy_with_the_by_product_in_the_gas_eV": {"r²SCAN+rVV10": -0.81, "rev-vdW-DF2": -0.64, "optB88-vdW": -0.76, "HSE06-D3(BJ)": -1.02, "ωB97M-V": -0.99, "spread": "0.38 eV (47%)"}, "desorption_barrier_of_the_by_product_eV": {"r²SCAN+rVV10": 0.48, "rev-vdW-DF2": 0.44, "optB88-vdW": 0.48, "HSE06-D3(BJ)": 0.49, "ωB97M-V": 0.37, "spread": "0.12 eV (25%)"}, "vibrations": "calculated", "log10_prefactor_per_second_at_250_C": 12.0}}}, "inhibitor_on_the_clean_surfaces": {"W(110)": {"whole_molecule": {"held_by": "4 bonds between its S and the face's W", "shortest_distances_Å": {"its S to the face's W": 2.42}, "bader_charge_of_the_bound_molecule_e": -0.51, "binding_energy_eV": {"r²SCAN+rVV10": -3.15, "rev-vdW-DF2": -2.73, "optB88-vdW": -2.54, "spread": "0.61 eV (19%)"}, "vibrations": "calculated", "desorption": {"log10_prefactor_per_second_at_250_C": 19.5, "log10_rate_constant_per_second": {"r²SCAN+rVV10": [-17.1, -10.1, -5.4], "rev-vdW-DF2": [-12.0, -6.0, -1.9], "optB88-vdW": [-9.8, -4.2, -0.4], "spread": [7.3, 5.9, 5.0]}}}, "fastest_reaction_by_r²SCAN+rVV10_at_250_C": {"equation": "ethanedithiol → C₂H₅S₂* + H*", "doubts": ["Some of these results are doubtful; see the notes after them."], "sort": "a reaction in which its S–H bond parts", "bader_charge_of_the_gas's_atoms_at_its_end_e": -1.37, "vibrations": "calculated", "notes_on_the_results": {"doubts": ["No barrier was found on the path to its product, so its rate is an upper limit."]}}, "other_reactions": [{"equation": "ethanedithiol → S* + C₂H₄* + S* + H* + H*, in which further bonds part too", "doubts": ["Some of these results are doubtful; see the notes after them."], "notes_on_the_results": {"doubts": ["One of its bonds parts where no saddle was located, so its saddle is that of another stage.", "Its saddle is very loose, or another motion's.", "Bonds other than its own changed too, and the energies include that.", "Its reaction energy is that of a lower form of the product, to which no way was calculated."]}}, {"equation": "ethanedithiol → C₂H₅S₂* + H*, by S–H scission"}]}, "Si₃N₄": {"cell": "1.16 nm², 105 atoms before the gas, 1×1 k-points and 510 eV", "whole_molecule": {"held_by": "1 hydrogen bond between its S and the face's H and 1 hydrogen bond between its H and the face's N", "shortest_distances_Å": {"its S to the face's H": 2.67, "its H to the face's N": 2.38}, "bader_charge_of_the_bound_molecule_e": -0.03, "binding_energy_eV": {"r²SCAN+rVV10": -0.8, "rev-vdW-DF2": -0.74, "optB88-vdW": -0.89, "HSE06-D3(BJ)": -0.92, "ωB97M-V": -0.82, "spread": "0.18 eV (23%)"}, "vibrations": "calculated", "desorption": {"log10_prefactor_per_second_at_250_C": 16.5, "log10_rate_constant_per_second": {"r²SCAN+rVV10": [8.2, 9.8, 10.9], "rev-vdW-DF2": [9.0, 10.4, 11.4], "optB88-vdW": [7.2, 9.0, 10.2], "HSE06-D3(BJ)": [6.8, 8.7, 9.9], "ωB97M-V": [8.0, 9.7, 10.7], "spread": [2.2, 1.7, 1.5]}}}, "fastest_reaction_by_r²SCAN+rVV10_at_250_C": {"equation": "NH₂* + ethanedithiol → C₂H₅S₂* + NH₃", "doubts": ["Some of these results are doubtful; see the notes after them."], "sort": "condensation of its S–H with the face's N–H group", "lengths_at_its_top_Å": {"S–H, parting": 2.52, "H–N, forming": 1.02, "Si–S, forming": 2.72}, "reaction_energy_with_the_by_product_in_the_gas_eV": {"r²SCAN+rVV10": -0.2, "rev-vdW-DF2": -0.23, "optB88-vdW": -0.29, "HSE06-D3(BJ)": -0.37, "ωB97M-V": -0.2, "spread": "0.17 eV (85%)"}, "desorption_barrier_of_the_by_product_eV": {"r²SCAN+rVV10": 0.52, "rev-vdW-DF2": 0.49, "optB88-vdW": 0.54, "HSE06-D3(BJ)": 0.54, "ωB97M-V": 0.52, "spread": "0.05 eV (10%)"}, "vibrations": "calculated", "log10_prefactor_per_second_at_250_C": 11.0, "notes_on_the_results": {"doubts": ["One of its bonds parts where no saddle was located, so its saddle is that of another stage."]}}, "other_reactions": [{"equation": "ethanedithiol → C₂H₅S₂* + H*, by S–H scission, opening one of the face's Si–N bonds", "notes_on_the_results": {"doubts": ["At 250 °C its product mostly falls back.", "A path with a saddle 0.12 eV lower was passed over, for its poorer product or its other stages."]}}]}}, "inhibitor_layers": {"W(110)": {"form": "a layer of C₂H₅S₂ from ethanedithiol, held by S–W bonds (ethanedithiol → C₂H₅S₂* + ½ H₂)", "molecules_in_the_cell": 5, "molecules_per_nm2": 3.4, "height_Å": 4.3, "bonds_to_the_face": {"S–W": {"for_each_molecule": 4.6, "mean_Å": 2.51}}, "share_of_the_face_hidden_from_above": 0.9, "widest_opening_from_above_Å": 2.0, "widest_opening_with_one_missing_Å": 2.7, "energy_of_adding_the_first_eV": {"r²SCAN+rVV10": -3.91, "rev-vdW-DF2": -3.56, "optB88-vdW": -3.42, "spread": "0.49 eV (13%)"}, "loss_by_heat": {"equation": "C₂H₅S₂* → C₂H₅S* + S*", "doubts": ["Some of these results are doubtful; see the notes after them."], "vibrations": "calculated and estimated", "log10_rate_of_crossing_its_top_per_molecule_per_second": {"r²SCAN+rVV10": [10.8, 11.3, 11.6], "rev-vdW-DF2": [10.9, 11.3, 11.6], "optB88-vdW": [10.6, 11.0, 11.4], "spread": [0.3, 0.3, 0.2]}, "notes_on_the_results": {"doubts": ["By r²SCAN+rVV10 at 250 °C its product mostly falls back, so its rate of crossing is an upper limit on its decomposing by this path.", "In C₂H₅S₂* → C₂H₅S* + S* nothing was followed to the gas. Its products lie where the path ended, which may be far above their lowest places. So the molecule may decompose nearly as fast as it crosses that top.", "Its molecules also rest on the face by a fully bonded N, O or S. Scissions at that atom weren't searched, so the layer may go far sooner than this."]}}, "notes_on_the_results": {"doubts": ["With one more molecule, other bonds changed as DFT relaxed it, so a denser layer of further products may form."]}}, "Si₃N₄": {"form": "a layer of C₂H₅S₂ from ethanedithiol, held by S–Si bonds, in place of some of the face's NH₂ (ethanedithiol + NH₂* → C₂H₅S₂* + NH₃)", "molecules_in_the_cell": 4, "molecules_per_nm2": 3.4, "height_Å": 3.2, "bonds_to_the_face": {"S–Si": {"for_each_molecule": 1.0, "mean_Å": 2.16}}, "share_of_the_face_hidden_from_above": 0.87, "widest_opening_from_above_Å": 2.4, "widest_opening_with_one_missing_Å": 3.9, "face's_protons_left_in_the_cell": {"N–H": 7}, "energy_of_adding_the_first_eV": {"r²SCAN+rVV10": -0.49, "rev-vdW-DF2": -0.5, "optB88-vdW": -0.57, "HSE06-D3(BJ)": -0.73, "ωB97M-V": -0.49, "spread": "0.24 eV (49%)"}, "loss_by_heat": {"equation": "C₂H₅S₂* → C₂H₄S + S* + H*", "doubts": ["Some of these results are doubtful; see the notes after them."], "reaction_energy_with_the_by_product_in_the_gas_eV": {"r²SCAN+rVV10": 1.54, "rev-vdW-DF2": 1.44, "optB88-vdW": 1.58, "HSE06-D3(BJ)": 1.69, "ωB97M-V": 1.69, "spread": "0.25 eV (16%)"}, "vibrations": "calculated", "log10_rate_per_molecule_per_second": {"r²SCAN+rVV10": [-11.2, -6.7, -3.6], "rev-vdW-DF2": [-9.7, -5.5, -2.6], "optB88-vdW": [-10.3, -6.0, -3.0], "HSE06-D3(BJ)": [-12.3, -7.5, -4.3], "ωB97M-V": [-15.1, -9.8, -6.2], "spread": [5.4, 4.3, 3.6]}, "notes_on_the_results": {"doubts": ["The layer is crowded, in that its weakest molecule gains 0.3 eV less than a lone one in r²SCAN+rVV10. Any one molecule's loss can relieve that, so a fast loss may only thin the layer."]}}, "notes_on_the_results": {"doubts": ["By r²SCAN+rVV10 this form wouldn't be taken up in 100 s at 100 Pa and then stay for a second, between 100 and 300 °C, so the layer may not form."]}}}, "precursor_on_a_full_layer": {"Si₃N₄": {"note": "These take the layer as given, though r²SCAN+rVV10 doesn't show it to stay at 150 or 250 or 350 °C.", "cell": "1.16 nm², with 129 atoms in the slab and its layer, 1×1 k-points and a cutoff of 510 eV", "whole_molecule": {"held_by": "bonding of its Hf to an inhibitor's S", "shortest_distances_Å": {"its Hf to an inhibitor's S": 2.81}, "height_of_its_Hf_above_the_undisturbed_layer's_highest_heavy_atom_Å": 1.4, "bader_charge_of_the_bound_molecule_e": -0.14, "binding_energy_eV": {"r²SCAN+rVV10": -1.26, "rev-vdW-DF2": -1.08, "optB88-vdW": -1.26, "HSE06-D3(BJ)": -1.33, "ωB97M-V": -1.31, "spread": "0.25 eV (20%)"}, "vibrations": "estimated", "desorption": {"log10_prefactor_per_second_at_250_C": 17.4, "log10_rate_constant_per_second": {"r²SCAN+rVV10": [3.4, 6.1, 7.9], "rev-vdW-DF2": [5.5, 7.8, 9.4], "optB88-vdW": [3.4, 6.1, 7.9], "HSE06-D3(BJ)": [2.6, 5.4, 7.4], "ωB97M-V": [2.8, 5.6, 7.5], "spread": [2.9, 2.4, 2.0]}}}, "fastest_reaction_by_r²SCAN+rVV10_at_250_C": {"equation": "[C₂H₄S₂]H* + HfCl₄ → [C₂H₄S₂]HfCl₃* + HCl, where the inhibitor's group is in square brackets", "sort": "an attack at the inhibitor's own S–H", "lengths_at_its_top_Å": {"S–H, parting": 2.1, "H–Cl, forming": 1.34, "Hf–S, forming": 2.5}, "reaction_energy_with_the_by_product_in_the_gas_eV": {"r²SCAN+rVV10": 0.06, "rev-vdW-DF2": 0.1, "optB88-vdW": -0.01, "HSE06-D3(BJ)": -0.1, "ωB97M-V": 0.03, "spread": "0.20 eV"}, "desorption_barrier_of_the_by_product_eV": {"r²SCAN+rVV10": 0.21, "rev-vdW-DF2": 0.19, "optB88-vdW": 0.23, "HSE06-D3(BJ)": 0.23, "ωB97M-V": 0.18, "spread": "0.05 eV (24%)"}, "vibrations": "calculated and estimated", "log10_prefactor_per_second_at_250_C": 13.1, "notes_on_the_results": {"doubts": ["The search met a form of the layer that lies 0.21 eV below the one that it was given, and its energies count from that."]}}, "notes_on_the_results": {"doubts": ["The search met a form of the layer that lies 0.21 eV below the one that it was given, and its energies count from that."]}}}, "precursor_on_a_layer_with_one_molecule_missing": {"W(110)": {"note": "These take the layer as given, though r²SCAN+rVV10 doesn't show it to stay at 150 or 250 or 350 °C.", "cell": "1.48 nm², with 120 atoms in the slab and its layer, 2×2 k-points and a cutoff of 510 eV", "not_searched": ["No further reaction was searched, since in the learned potential the precursor reacts freely with the face itself."], "whole_molecule": {"held_by": "bonding of its Hf to the face's W, bonding of its Hf to an inhibitor's S and bonding of its Cl to the face's W", "shortest_distances_Å": {"its Hf to the face's W": 2.89, "its Hf to an inhibitor's S": 2.61}, "height_of_its_Hf_above_the_undisturbed_layer's_highest_heavy_atom_Å": -1.1, "bader_charge_of_the_bound_molecule_e": -0.69, "binding_energy_eV": {"r²SCAN+rVV10": -2.64, "rev-vdW-DF2": -2.33, "optB88-vdW": -2.3, "spread": "0.34 eV (13%)"}, "vibrations": "estimated", "desorption": {"log10_prefactor_per_second_at_250_C": 18.3, "log10_rate_constant_per_second": {"r²SCAN+rVV10": [-12.4, -6.5, -2.5], "rev-vdW-DF2": [-8.8, -3.6, -0.1], "optB88-vdW": [-8.4, -3.3, 0.2], "spread": [4.0, 3.2, 2.7]}}}, "fastest_reaction_by_r²SCAN+rVV10_at_250_C": {"equation": "HfCl₄ → HfCl₃* + Cl*", "doubts": ["Some of these results are doubtful; see the notes after them."], "sort": "scission of its Hf–Cl bond", "lengths_at_its_top_Å": {"Hf–Cl, parting": 3.23}, "vibrations": "from the clean face and estimated", "log10_prefactor_per_second_at_250_C": 13.1, "notes_on_the_results": {"doubts": ["By r²SCAN+rVV10 at 250 °C its product mostly falls back, so its rate rests on the assumed further step, and would be higher if that is quicker, as when its parts move apart on the metal or one of them desorbs.", "Its saddle wasn't followed down to the reactants and the products."]}}}, "Si₃N₄": {"note": "These take the layer as given, though r²SCAN+rVV10 doesn't show it to stay at 150 or 250 or 350 °C.", "cell": "1.16 nm², with 123 atoms in the slab and its layer, 1×1 k-points and a cutoff of 510 eV", "whole_molecule": {"held_by": "bonding of its Hf to the face's N, bonding of its Hf to an inhibitor's S, hydrogen bonding of its Cl to the face's H and hydrogen bonding of its Cl to an inhibitor's H", "shortest_distances_Å": {"its Cl to the face's H": 2.25, "its Hf to an inhibitor's S": 2.71, "its Hf to the face's N": 2.38}, "height_of_its_Hf_above_the_undisturbed_layer's_highest_heavy_atom_Å": -1.4, "bader_charge_of_the_bound_molecule_e": -0.16, "binding_energy_eV": {"r²SCAN+rVV10": -1.23, "rev-vdW-DF2": -1.03, "optB88-vdW": -1.25, "HSE06-D3(BJ)": -1.55, "ωB97M-V": -1.48, "spread": "0.52 eV (42%)"}, "vibrations": "estimated", "desorption": {"log10_prefactor_per_second_at_250_C": 17.4, "log10_rate_constant_per_second": {"r²SCAN+rVV10": [3.5, 6.2, 8.0], "rev-vdW-DF2": [6.0, 8.2, 9.7], "optB88-vdW": [3.4, 6.1, 7.9], "HSE06-D3(BJ)": [-0.2, 3.2, 5.4], "ωB97M-V": [0.6, 3.8, 6.0], "spread": [6.2, 5.0, 4.3]}}}, "fastest_reaction_by_r²SCAN+rVV10_at_250_C": {"equation": "[C₂H₄S₂]H* + HfCl₄ → [C₂H₄S₂]HfCl₃* + HCl, where the inhibitor's group is in square brackets", "sort": "an attack at the inhibitor's own S–H", "lengths_at_its_top_Å": {"S–H, parting": 1.97, "H–Cl, forming": 1.37, "Hf–S, forming": 2.45}, "reaction_energy_with_the_by_product_in_the_gas_eV": {"r²SCAN+rVV10": 0.44, "rev-vdW-DF2": 0.45, "optB88-vdW": 0.34, "HSE06-D3(BJ)": 0.29, "ωB97M-V": 0.4, "spread": "0.16 eV (36%)"}, "desorption_barrier_of_the_by_product_eV": {"r²SCAN+rVV10": 0.58, "rev-vdW-DF2": 0.48, "optB88-vdW": 0.56, "HSE06-D3(BJ)": 0.58, "ωB97M-V": 0.57, "spread": "0.10 eV (17%)"}, "vibrations": "calculated and estimated", "log10_prefactor_per_second_at_250_C": 13.1, "notes_on_the_results": {"doubts": ["The precursor reacts much more slowly here than on the full layer. That layer's easiest path was tried here too, less the missing molecule, and did worse than there. A real gap has full layer around it, so this doesn't show that it blocks better.", "The search met a form of the layer that lies 0.21 eV below the one that it was given, and its energies count from that."]}}, "other_reactions": [{"equation": "N–H* + HfCl₄ → N–HfCl₃* + HCl", "doubts": ["Some of these results are doubtful; see the notes after them."], "r²SCAN+rVV10": {"reaction_energy_with_the_by_product_in_the_gas_eV": 0.31}, "notes_on_the_results": {"doubts": ["The precursor reacts much more slowly here than on the full layer. That layer's easiest path was tried here too, less the missing molecule, and did worse than there. A real gap has full layer around it, so this doesn't show that it blocks better.", "Its saddle is so flat that the precursor's and the reacting atoms' vibrations show no unstable mode, so it may be only a shoulder.", "The search met a form of the layer that lies 0.21 eV below the one that it was given, and its energies count from that.", "Other bonds changed too, or an inhibitor was pushed up, and the energies include that."]}}], "notes_on_the_results": {"doubts": ["The search met a form of the layer that lies 0.21 eV below the one that it was given, and its energies count from that."]}}}, "comparison": {"about": "These are calculated steps on ideal slabs, and no forecast of whether or where a film grows, even where the methods agree. A rule that we built on such steps called 22 of 50 published cases of selective deposition rightly (44%), where always saying “no selectivity” gets 25. What follows comes from the same states as the rates above. The precursor's uptake is how often an empty site gains it for at least a second. Where the bound molecule stays that long, every collision is assumed to count, less any that a calculated saddle before that state turns back. Otherwise it's the collisions times the chance of its likeliest reaction that leaves its central atom there. It has a range where a product can fall back or carry that atom off, or where the whole molecule, if it ignored its neighbours, would fill most sites but leaves within a second, as the further step that uses that state up takes a second or no time. Where r²SCAN+rVV10 has a by-product leave within that second, its calculated exit is the further step, and gives no range. By our own criterion the inhibitor stays where a lone molecule takes the layer's form within 100 s at 100 Pa, and then can't return to the gas within a second. A form that loses an H to a metal, or an acidic one to a bare metallic nitride's N or a metal's adsorbed O (whose hop to the metal is assumed), stays instead unless it's over 0.2 eV uphill in free energy, with that H adsorbed or gone as H₂ at 0.1 Pa, and always where we lack the H's energy. The layer is then taken to be complete, unless heat removes one of its molecules, or takes one over the top of a scission on a metal (other than a β hydrogen's), within a second, which may only thin it, and the precursor then has no rate. Nor has it where a form that wouldn't last crosses such a top, or loses one of two fragments other than H, sooner than it returns to the gas. Otherwise, where no form stays the surface is taken to be clean, though a few molecules may still break there, and where only another form does, whose layer wasn't calculated, the precursor has no rate. A layer is full by our own cut-off on what a further molecule gains, and a missing molecule's site is as it was before the inhibitor came. Further bonds, cross-links and reactions of a molecule's leftover ligands are left out, and only a few sorts of loss were searched. A form that has given off a by-product is assumed not to return, though on a hydroxylated oxide it might, by taking a neighbouring OH's proton.", "the_inhibitor's_fate": {"W(110)": {"note": "These leave out a possible way of decomposing, which wasn't searched.", "r²SCAN+rVV10": ["thins or decomposes", "thins or decomposes", "thins or decomposes"], "rev-vdW-DF2": ["thins or decomposes", "thins or decomposes", "thins or decomposes"], "optB88-vdW": ["thins or decomposes", "thins or decomposes", "thins or decomposes"]}, "Si₃N₄": {"r²SCAN+rVV10": ["reacts too slowly to stay", "reacts too slowly to stay", "reacts too slowly to stay"], "rev-vdW-DF2": ["reacts too slowly to stay", "reacts too slowly to stay", "reacts too slowly to stay"], "optB88-vdW": ["reacts too slowly to stay", "stays", "stays"], "HSE06-D3(BJ)": ["stays", "stays", "stays"], "ωB97M-V": ["reacts too slowly to stay", "reacts too slowly to stay", "reacts too slowly to stay"]}}, "log10_of_the_precursor's_uptake_on_W(110)_over_that_on_Si₃N₄": {"without the inhibitor": {"r²SCAN+rVV10": [0.0, 0.0, 0.0], "rev-vdW-DF2": [0.0, 0.0, 0.0], "optB88-vdW": [0.0, 0.0, 0.0], "spread": [0.0, 0.0, 0.0]}}, "at_250_C": {"the inhibitor": "By r²SCAN+rVV10, on W(110) the inhibitor thins or decomposes, and on Si₃N₄ it reacts too slowly to stay. On W(110) heat breaks up a better-held molecule of the layer in very roughly 10^-11 s (C₂H₅S₂* → C₂H₅S* + S*, -0.8 eV), though its fragments may rejoin. What that leaves can differ from the calculated gap. On Si₃N₄ the inhibitor would react in about 10^2.8 s, so a longer dose or a slightly lower barrier would leave some of it. By optB88-vdW and HSE06-D3(BJ), on Si₃N₄ it stays.", "without the inhibitor": "By r²SCAN+rVV10, on W(110) the precursor binds by 3.1 eV and stays, and is assumed to be taken up at every collision, which is an upper limit, as any barrier on its way in is left out. On Si₃N₄ the precursor binds by 2.1 eV and stays, and is assumed to be taken up at every collision, which is an upper limit, as any barrier on its way in is left out. Its calculated uptake is within tenfold on the two by all 3 methods. It's over 1 s⁻¹ on both by all 3 methods."}}}